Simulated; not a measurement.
{"series": "Scattering at NiAl(100), ending in Al, with about 8 annealed adsorbed atoms on each nm²", "what_changes": "the element", "about": "These values are gathered from the members' own records, and the series may have further members that aren't given here. A pair of members is compared in the methods that have both. The methods disagree on it if two put it in opposite orders, each by more than any stated margin, and it's otherwise too close to tell if one is within that margin. Signs are counted likewise. A percentage is null where the mean size is within the margin. Agreement between methods doesn't show that they're right.", "quantities": [{"quantity": "drift_lost", "methods_and_checks": ["Plane-wave PAW DFT in the DFT code gave the probabilities with which the face reflects each Bloch state at the Fermi level of a half-infinite crystal into each other one. Boltzmann's equation then gave what that costs a current along the face, with the crystal's own band velocities and one mean free path for all states. Nothing is fitted. Structures were relaxed in r²SCAN (with rVV10 under a sheet), in cells about 1 nm wide, but for steps and ordered layers. A learned potential first relaxed any defects and roughness, and annealed or melted any cover that was laid at random, which may have ordered. All methods share those structures. Faces and their endings were chosen by their geometry, and not by their energies. drift_lost is 0 for a face that keeps every electron's velocity along it, and 1 for a diffuse one, and it passes 1 where electrons are turned back. One minus it is the specularity that gives a thick film the same resistivity under Fuchs' boundary condition on this crystal's own Fermi surface. That isn't the one that the free-electron formula would fit, nor the share that keeps its wavevector. The added resistivity times the thickness is for one such face on a film that is much thicker than the mean free path, and doesn't depend on that path. Both are means over the current's directions in the face, unless one is named. A point defect's cross-section is the rise in drift_lost over the flat bare face's, times the area for each defect. The atoms are frozen. Left out are roughness on scales beyond the cell, any conduction by surface states or by a covering layer itself, collisions while an electron lingers at the face, and a thin film's own quantised bands. This method missed its lab check. The main method differed from 14 measured rises in resistivity of thin single-crystal films, of 6 elemental metals, by a factor of 1.8 on average (all too low), with a guessed roughness or cover and the other face diffuse. In the one magnet it was over fourfold too low. It differed from 12 measured effects of covering or roughening a face by a factor of 2.0 on average, and on differences between one metal's covers did hardly better than predicting none. Nearly all of those measurements are from one laboratory. No compound has a firm check. Earlier calculations of scattering at faces missed too. For adsorbates in eight small cells, a cutoff of 570 eV, a thicker slab and a denser self-consistent mesh each moved drift_lost by at most 1.5%, four times the summed k-points by at most 3% (but one bare face's by 7%), and a deeper and finer relaxation by at most 6%. Cells 1.5 times as wide moved it by at most 3% for four rough faces and by +13% for an oxidised one, and raised four lone adsorbates' cross-sections by 0 to 23%. A smearing of 0.2 eV can itself change a face's reflections. Quantum wave packets, in tight-binding models fitted to DFT, were run on wide unrelaxed films 4 to 10 nm thick, with a lifetime of 15 fs. Their rise over the bulk's resistivity was the following multiple of this model's for the same finite film: 1.07 to 1.4 for rough Cu(111) and Cu(100), 1.4 to 1.6 for rough Rh(111), 1.6 to 2.4 for rough Mo(100), 0.8 to 0.9 for flat Cu(111), 1.2 to 1.3 for flat Rh(111), and 1.6 to 1.9 for flat Mo(100). On flat Cu(100) they gave a rise of 2 to 4%, where this model gives under 0.5%."], "members": [{"member": "flat and bare", "r²SCAN": 0.023, "PBEsol": 0.023}, {"member": "about 8 C atoms on each nm², laid at random and annealed", "r²SCAN": 0.844, "PBEsol": 0.829, "LAK": 0.844}, {"member": "about 8 F atoms on each nm², laid at random and annealed", "r²SCAN": 0.538, "PBEsol": 0.524, "LAK": 0.552}, {"member": "about 8 H atoms on each nm², laid at random and annealed", "r²SCAN": 0.46, "PBEsol": 0.467, "LAK": 0.466}, {"member": "about 8 N atoms on each nm², laid at random and annealed", "r²SCAN": 0.809, "PBEsol": 0.797, "LAK": 0.8}, {"member": "about 8 O atoms on each nm², laid at random and annealed", "r²SCAN": 0.769, "PBEsol": 0.756, "LAK": 0.761}]}]}